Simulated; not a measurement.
{"formula": "V2O3", "space_group": "P-1", "property": "relaxed structure and formation energy", "method": {"name": "r²SCAN+U (U = 1 eV on V)", "program": "dft", "known_error": "On oxides and halides with a U in our tests, it missed measured formation enthalpies by 0.03 eV per atom and volumes by 1% on average. Its competing phases and elements may have used any of our builds. Put on one zero, their energies agreed within 0.13 meV per atom in nine of ten, but about one magnetic run in fifty ended in another state."}, "notes": ["A learned potential took the relaxation's first steps, and DFT finished it. No distortion of lower symmetry was looked for, except any that an order of spins or orbitals brings, so the crystal may be unstable against one.", "The hull is built from a list of measured and predicted phases of these elements, in the same method. Most of those were relaxed by a learned potential and then loosely by DFT, which in a few left the potential's cell as it was.", "The energies of the metals with a U, and of O₂, F₂ and Cl₂, each have a shift that is fitted to measured formation enthalpies.", "A label such as V1 counts that element's sites, in the structure's order.", "The formation energy is relative to V's fitted energy and O₂'s fitted energy.", "Its gap is called direct or indirect in the zone of the magnetic cell, which is twice as large as the crystal's primitive cell and folds its bands.", "In our tests on oxides, the gap in r²SCAN with a U missed measured ones by 0.5 eV on average, and was about as often too wide as too narrow.", "r²SCAN+U can choose the wrong magnetic order, or give one to a crystal that really has none.", "With a U, an order of the d orbitals can distort a crystal far more than it really does."], "caution": "Some of these results are doubtful; see the notes after them.", "values": {"formation_energy_eV_per_atom": -2.488, "energy_above_hull_meV_per_atom": 29, "band_gap_eV": 1.19, "gap_is_direct": false, "least_direct_gap_eV": 1.22, "density_g_per_cm3": 4.79, "volume_Å3_per_atom": 10.39, "magnetic_order": "antiferromagnetic", "kind_of_order_is_decided_in_this_method": true, "net_moment_μB_per_formula_unit": 0.0, "dimensions_of_bonding": 3, "is_polar": false, "nearest_neighbours_Å": {"V–O": 1.89}, "neighbours": {"V1": "6 O at 1.90 to 2.23 Å [VO₆ octahedron, uneven bonds, angles 78 to 100°]", "V2": "6 O at 1.89 to 2.19 Å [VO₆ octahedron, uneven bonds, angles 79 to 102°]", "O1": "4 V (2 at 1.96, 1 at 2.02 and 1 at 2.08 Å)", "O2": "5 V at 1.99 to 2.23 Å", "O3": "3 V (1 at 1.89, 1 at 1.90 and 1 at 1.97 Å)"}, "shortest_distances_of_other_pairs_Å": {"V–V": 2.8}, "lowest_mixture_of_other_formulas": [{"formula": "V3O5", "space_group": "P-1", "share_of_atoms": 0.533, "formation_energy_eV_per_atom": -2.519, "structure_is_from": "the Materials Project"}, {"formula": "V3O4", "space_group": "I4_1md", "share_of_atoms": 0.467, "formation_energy_eV_per_atom": -2.413, "structure_is_by_analogy": true}], "energy_above_that_mixture_meV_per_atom": -18}, "measured": ["Measured on V2O3 (phase not stated): band gap 0.6 eV (approximate, insulating phase below about 150 K).", "Measured on V2O3 (C2/c): band gap 0.6 eV (at an unstated temperature).", "Measured on V2O3 (phase not stated): band gap 0.66 eV (70 K).", "Measured on V2O3 (corundum, R-3c): density 4.87 g/cm³ (given as specific gravity).", "Measured on V2O3 (R-3c): density 4.87 g/cm³ (293 K).", "Measured on V2O3 (R-3c): density 4.84 g/cm³.", "Measured on V2O3 (trigonal, R-3c): formation enthalpy -1218 kJ/mol, or -2.525 eV/atom.", "Measured on V2O3 (hexagonal, R-3c): formation enthalpy -1218.8 kJ/mol (298 K).", "Measured on V2O3 (corundum, R-3c): formation enthalpy -1229 kJ/mol.", "Measured on V2O3 (monoclinic, C2/c): optical gap 0.66 eV (low-temperature insulating phase).", "Measured on V2O3 (R-3c): volume 9.91 Å³/atom (diffraction).", "Measured on V2O3 (R-3c): volume 9.88 Å³/atom (diffraction)."], "structure": {"cell": {"a": 2.959, "b": 5.776, "c": 6.533, "alpha": 105.51, "beta": 91.7, "gamma": 103.98}, "sites": [["V", "2i", 0.1267, 0.28, 0.3242], ["V", "2i", 0.3516, 0.6992, 0.1725], ["O", "2i", 0.1562, 0.3152, 0.0345], ["O", "2i", 0.221, 0.4163, 0.641], ["O", "2i", 0.4702, 0.951, 0.7099]], "relaxed_in": "r²SCAN+U (U = 1 eV on V)", "before_relaxation": {"source": "a calculated one from the Open Quantum Materials Database", "space_group": "C2/m", "cell": {"a": 11.279, "b": 3.04, "c": 6.489, "beta": 106.92}, "sites": [["V", "4i", 0.1362, 0, 0.3222], ["V", "4i", 0.3481, 0, 0.1743], ["O", "4i", 0.1554, 0, 0.0284], ["O", "4i", 0.2092, 0, 0.642], ["O", "4i", 0.4751, 0, 0.7064]]}}, "notes_on_the_results": {"notes": ["The crystal's relaxation began in space group C2/m with 10 atoms in the primitive cell, and didn't keep that symmetry.", "Through its 6 O, each V shares a face with 1 V, edges with 4 V, and corners with 8 V (V–O–V 119 to 140°).", "The crystal lies 29 meV per atom above another structure of this formula, a measured one (COD 1532125) in space group C2/c. That structure has a formation energy of −2.517 eV per atom and 10.1 Å³ per atom, and is listed with 10 atoms in its primitive cell. On its own mesh of k-points, that structure's gap is 0.8 eV in r²SCAN+U (a full calculation may find another magnetic order, and a gap that differs by about 1 eV).", "Against the structure on which the magnetic orders were first compared, the lowest one's relaxation strains the crystal by up to 2.9% and shifts atoms by up to 0.06 Å.", "Occupations of the d shells' natural orbitals, out of 1 for each spin, with U = 1 eV on V: V1, majority 0.97, 0.95, 0.26, 0.23, 0.17 and minority 0.23, 0.21, 0.13, 0.08 × 2; V2, majority 0.97, 0.96, 0.28, 0.21, 0.19 and minority 0.23, 0.20, 0.12, 0.08, 0.07.", "The electrons with a U may settle in several states, and this is the lowest that a search found in this cell. The orbitals with a U have less symmetry than the starting structure, and the atoms were free to follow."]}, "run_times": {"relaxation_and_ground_state": ["The learned potential PET-OMat, first guess at the structure, which DFT may not use (10 atoms): 10 s on 4 vCPUs (AMD EPYC).", "r²SCAN+U single point, 24 runs: from 11 s (10 atoms, 120 k-points, light settings) to 22 s (10 atoms, 120 k-points, spin-polarised, light settings) on 4 vCPUs (AMD EPYC), summing to 7.0 min.", "r²SCAN+U single point, 15 runs (spin-polarised): from 9 s (20 atoms, 60 k-points, light settings) to 45 s (20 atoms, 200 k-points) on 16 vCPUs (AMD EPYC), summing to 4.0 min.", "r²SCAN+U search for the lowest filling of the orbitals, 3 runs (spin-polarised, light settings): from 14 s (20 atoms, 12 k-points) to 32 s (10 atoms, 24 k-points) on 4 vCPUs (AMD EPYC), summing to 69 s.", "r²SCAN+U relaxation, 4 runs (spin-polarised): from 17 s (10 atoms, 200 k-points, 7 steps) to 52 s (20 atoms, 96 k-points, 10 steps) on 16 vCPUs (AMD EPYC), summing to 2.3 min.", "r²SCAN+U single point with band energies, 3 runs (20 atoms, 200 k-points, spin-polarised): from 23 s (bands at 52 k-points) to 36 s (bands at 186 k-points) on 16 vCPUs (AMD EPYC), summing to 82 s.", "Together these used 2.6 vCPU-hours."]}}